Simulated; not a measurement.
{"formula": "Ac4N2Se2S", "space_group": "C2/m", "property": "band gap", "method": {"name": "HSE06, without phonons or spin–orbit coupling, but for the values that name the coupling", "program": "dft", "known_error": "In our tests on 150 semiconductors to which it gave 1 to 4 eV, HSE06 missed the measured gap by 0.3 eV on average, and was up to about 1 eV too narrow in ionic ones."}, "notes": ["The change that spin–orbit coupling makes to the gap is from HSE06 made self-consistent with it.", "Coordinates of k are in the reciprocal axes of the conventional cell."], "structure": {"cell": {"a": 16.003, "b": 4.195, "c": 7.639, "beta": 109.54}, "sites": [["Ac", "4i", 0.2135, 0, 0.1744], ["Ac", "4i", 0.4657, 0, 0.2453], ["N", "4i", 0.3282, 0, 0.0167], ["Se", "4i", 0.1259, 0, 0.5371], ["S", "2a", 0, 0, 0]], "relaxed_in": "r²SCAN+rVV10", "starting_structure": "a calculated one from the Alexandria database"}, "values": {"band_gap_eV": 1.75, "gap_type": "indirect", "valence_top_at": "Γ", "conduction_bottom_at": "zone-boundary point k = (1, 0, 0)", "least_direct_gap_eV": 1.8, "least_direct_gap_at": "Γ", "band_gap_with_spin_orbit_eV": 1.72, "least_direct_gap_with_spin_orbit_eV": 1.77}, "ground_state": {"method": "r²SCAN+rVV10", "program": "dft", "energy_above_hull_meV_per_atom": 17, "band_gap_eV": 1.25, "band_gap_with_spin_orbit_eV": 1.23, "magnetic_order": "none"}, "run_times": {"this_property": ["HSE06 single point with band energies (9 atoms, 80 k-points, bands at 3 k-points): 54 s on 32 vCPUs (Intel Xeon).", "HSE06 single point (9 atoms, 16 k-points): 19 s on 16 vCPUs (Intel Xeon).", "HSE06+SOC single point (9 atoms, 16 k-points): 5.1 min on 32 vCPUs (Intel Xeon).", "Together these used 3.3 vCPU-hours."]}}